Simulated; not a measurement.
{"formula": "Fe2As3Se", "space_group": "Pm", "property": "plasma frequency and Fermi velocity", "method": {"name": "r²SCAN", "program": "The DFT code and BoltzTraP2 26.3.1", "known_error": "In our tests on 28 metals, its plasma frequencies missed the measured ones by 13% in the median and were mostly too high, most of all in the magnets Fe and FeSn, at 1.7 and 2.6 times the measured."}, "notes": ["BoltzTraP2 interpolated the bands from 584 irreducible k-points. The sums over the Fermi surface are at 300 K, without spin–orbit coupling. The plasma frequency is Drude's, unscreened. All electrons are taken to have one mean free path λ, which isn't calculated. Correlations that make electrons heavier are left out.", "These are the figures of the magnetic order that is given, and can change much with that order.", "The remaining notes are on the crystal's structure and ground state.", "r²SCAN can give a metal moments that are too large, or that the real one lacks, and can choose the wrong order."], "structure": {"cell": {"a": 5.117, "b": 3.106, "c": 5.933, "beta": 90.48}, "sites": [["Fe", "1a", 0, 0, 0], ["Fe", "1b", 0.4962, 0.5, 0.4976], ["As", "1a", 0.1813, 0, 0.6332], ["As", "1a", 0.8138, 0, 0.3638], ["As", "1b", 0.6925, 0.5, 0.8539], ["Se", "1b", 0.3145, 0.5, 0.1308]], "relaxed_in": "r²SCAN", "starting_structure": "a calculated one from the Open Quantum Materials Database"}, "values": {"plasma_frequency_eV": 2.11, "rms_fermi_velocity_1e5_m_per_s": 3.74, "resistivity_times_mean_free_path_1e-16_ohm_m2": 43.8, "lowest_plasma_frequency_eV": 1.14, "highest_plasma_frequency_eV": 3.17, "resistivity_times_mean_free_path_along_best_axis_1e-16_ohm_m2": 19.7, "resistivity_times_mean_free_path_along_worst_axis_1e-16_ohm_m2": 132, "spin_polarisation_of_current_percent": 5}, "ground_state": {"method": "r²SCAN", "program": "dft", "energy_above_hull_meV_per_atom": 31, "magnetic_order": "ferrimagnetic"}, "notes_on_the_results": {"notes": ["The plasma frequency is 3.17 eV along b, 1.40 at 18° from [101] and 1.14 at 22° from a, with a root mean square of 2.11.", "The resistivity times λ is 19.7 × 10⁻¹⁶ Ω m² along b, 99.2 at 4° from [101] and 132 at 12° from [10−1], with a harmonic mean of 43.8.", "The mean plasma frequency is 1.52 eV for the majority spin and 1.46 eV for the minority spin, which add in squares. In these sums the two spins have 0.12 and 0.08 states per eV and atom, with root-mean-square velocities of 3.48 and 4.11 × 10⁵ m/s. With one relaxation time, the current's spin polarisation is 5%, in favour of the majority spin."]}, "run_times": {"this_property": ["r²SCAN single point with band energies, 3 runs (6 atoms, 924 k-points, spin-polarised): from 30 s (bands at 215 k-points) to 36 s (bands at 584 k-points) on 16 vCPUs (AMD EPYC), summing to 97 s.", "BoltzTraP2, band interpolation and Boltzmann transport, 2 runs (6 atoms, 8 bands): 5 s (215 irreducible k-points) and 5 s (584 irreducible k-points) on 4 vCPUs (AMD EPYC).", "Together these used 27 vCPU-minutes."]}}